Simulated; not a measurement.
{"material": "amorphous SiO₂/largely crystalline HfO₂ with an oxide layer of 50% La and 50% Tm", "family": "dipole layers between amorphous silica and largely crystalline hafnia", "design": {"dopant": "La", "codopant": "Tm", "share": 50}, "added_cations_1e14_per_cm2": {"La": 3.63, "Tm": 3.63}, "method": "Learned potentials made this structure. NEP89 quenched the two films, and PET-MAD relaxed them, and then, with every mass set to 25 u, melted the middle of the stack at 5000 K, held it at 3200 K for 4.5 ps, cooled it to 1400 K in 9 ps and then to 100 K, and relaxed it. r²SCAN in our DFT code at 500 eV (PAW, Γ point, dipole correction) then relaxed it for up to 12 steps, towards 0.12 eV/Å. Atoms tagged 0 stayed where the potentials put them, and those tagged 2 moved as one body. The undoped stacks' and crystalline oxides' values were calculated beforehand in our DFT code, with the same PAW files. A threshold shift is the vacuum step of a blank, which is the same stack with a layer of HfO₂, less this stack's. The learned potential is poor for open 4f shells, so it melted Lu in place of Tm, and only the DFT relaxation tells the two apart. There Tm is trivalent, with its 4f electrons held in the core, so their levels are left out of the gap.", "check_against_measurements": "This method missed its check: for six elements, differences between mean shifts were 0.32 V off, where 0.25 was allowed and predicting no change gives 0.44. That supports a large change's direction, and not its size. The other quantities are unchecked. No measured shift was compared for Tm.", "limits": "There is no silicon channel, gate metal or fixed charge, and the layer was put at the interface by hand. The potentials have no explicit long-range electrostatics. PET-MAD's energies favour large dipoles more than r²SCAN's do, so it probably exaggerates differences between layers. The slab's free faces can set its gap. The melt's height is fixed by an assumed volume for each oxide, which the added thickness mostly repeats.", "note": "This is one small glass. Its step scatters from glass to glass by 0.6 to 1.2 V, depending on the layer, so only the mean of many is a prediction. A state's shares are as our DFT code divides it among the atoms, and another division would give other shares.", "caution": "Some of these results are doubtful; see the notes after them.", "zero_of_the_shifts": "The blank only adds HfO₂ to HfO₂, which should shift nothing, yet its vacuum step lies 0.26 ± 0.05 V from that of the stack with no layer, for an unknown cause. So the zero of these shifts is unsure by about that much, and those from the blank were mostly more negative than the measured ones.", "threshold_shift_of_all_cells_V": {"mean": -0.441, "standard_error": 0.075, "cells": 128, "mean_from_the_stack_with_no_layer": -0.177}, "r2SCAN": {"vacuum_step_hafnia_less_silica_eV": -2.34, "slab_gap_eV": 3.859, "highest_filled_state_shares": {"O": 0.95, "Si": 0.03, "Hf": 0.0, "Tm": 0.01, "La": 0.02}, "lowest_empty_state_shares": {"O": 0.42, "Si": 0.0, "Hf": 0.57, "Tm": 0.0, "La": 0.01}, "threshold_shift_V": 0.563, "largest_force_left_eV_per_angstrom": 0.116, "dopants": {"La": {"effective_coordination_number": 5.49, "oxygen_bond_angstrom": 2.409, "share_of_its_oxygens_on_Si": 0.76, "share_of_its_oxygens_on_Hf": 0.41}, "Tm": {"effective_coordination_number": 4.86, "oxygen_bond_angstrom": 2.183, "share_of_its_oxygens_on_Si": 0.69, "share_of_its_oxygens_on_Hf": 0.31}}, "Si_O_Si_bridges": 38, "oxygens_on_one_Si": 20, "O_O_bonds": 0}, "structure_from_the_learned_potentials": {"cell_angstrom": [10.5, 10.5, 30.0], "elements": "O O Si O Si Si Si O O O O Si O O O O O O O Si O Si O Si O Si Si O O Si O Si O O O O O Si O O Si O Si Si O O Si O O O O Si Si O O O Si O Si O O O O O O O O Si O Si Si O O O O O Hf O O Hf Hf Hf O O Hf O O O O O Hf O O Hf Hf Hf Hf O O O O O Hf O Hf O O O Hf O O O O O O O Hf Hf Hf Hf Hf O Hf Hf O O O O O O Hf O O Hf O O O Hf O O Hf O O O O Tm O Tm O La La Tm O La O O O O O O Tm O O La", "tags": "10101110010010010110101010010010010000111011101000000100111001110110001011212111111121122221121212111121122121122222111111212111111121111221111111111111111111111111", "positions_angstrom": [[3.567, 1.311, 10.178], [4.858, 1.587, 7.798], [4.902, 6.767, 9.734], [4.294, 5.002, 6.877], [0.781, 5.338, 13.245], [3.463, 1.931, 11.676], [3.862, 8.541, 14.854], [9.667, 4.363, 6.281], [8.791, 8.791, 8.424], [4.788, 1.956, 12.602], [9.619, 6.216, 7.944], [8.195, 3.984, 6.902], [4.077, 5.736, 10.658], [8.882, 0.385, 5.33], [7.023, 5.058, 6.546], [9.648, 2.787, 10.582], [2.601, 3.229, 6.065], [2.971, 3.469, 11.483], [7.023, 2.908, 10.7], [2.325, 1.642, 6.166], [1.854, 5.708, 12.081], [7.65, 1.052, 6.176], [6.249, 9.548, 12.928], [9.894, 7.629, 8.681], [4.596, 7.717, 13.591], [5.708, 5.776, 7.134], [1.197, 8.036, 6.405], [10.342, 4.53, 16.809], [0.794, 8.129, 8.002], [0.125, 5.529, 6.851], [5.569, 7.789, 10.896], [8.999, 10.402, 8.43], [2.305, 1.253, 7.769], [8.664, 3.008, 15.862], [0.942, 1.291, 5.423], [7.701, 0.554, 7.728], [5.988, 5.991, 8.721], [3.509, 1.893, 8.676], [3.776, 7.443, 16.058], [8.238, 5.797, 15.588], [8.363, 5.624, 12.219], [0.524, 9.231, 5.552], [5.003, 8.636, 12.205], [6.414, 9.935, 14.564], [8.704, 0.969, 12.384], [8.339, 3.732, 8.499], [3.312, 4.994, 11.876], [3.242, 3.494, 8.685], [4.696, 9.592, 7.242], [5.389, 7.23, 6.472], [7.774, 2.646, 6.123], [4.857, 0.524, 6.54], [4.173, 8.086, 7.149], [8.36, 5.181, 10.666], [3.883, 7.493, 8.643], [3.593, 0.827, 5.557], [8.288, 3.645, 10.093], [6.775, 0.961, 14.982], [8.733, 4.573, 16.489], [1.544, 5.079, 7.511], [6.196, 0.616, 5.642], [2.386, 1.311, 12.736], [7.151, 4.923, 13.05], [10.055, 7.668, 10.283], [0.556, 6.672, 5.784], [8.81, 0.312, 9.968], [0.628, 6.652, 14.204], [10.387, 0.167, 5.91], [2.803, 8.039, 6.289], [2.924, 4.26, 7.28], [9.626, 1.249, 11.097], [10.269, 0.291, 7.52], [5.068, 2.672, 21.371], [8.637, 0.878, 21.839], [6.109, 4.439, 22.846], [4.927, 9.714, 15.21], [1.834, 6.185, 23.823], [5.039, 6.171, 21.424], [9.973, 0.636, 17.002], [1.42, 6.159, 20.11], [3.968, 7.579, 18.201], [3.957, 4.05, 18.166], [7.898, 7.94, 18.105], [8.475, 8.094, 21.77], [9.519, 0.936, 23.601], [7.669, 2.671, 20.244], [1.962, 2.93, 18.179], [6.107, 0.938, 22.854], [8.305, 2.686, 23.948], [3.164, 7.937, 23.785], [6.997, 6.191, 22.228], [5.794, 3.417, 15.308], [3.269, 7.949, 20.087], [1.834, 9.682, 23.827], [4.122, 7.918, 21.984], [6.998, 2.687, 22.229], [1.476, 2.727, 20.112], [8.303, 6.18, 23.944], [3.128, 4.299, 20.055], [7.549, 8.999, 15.272], [0.609, 8.019, 20.354], [7.671, 6.104, 20.295], [9.521, 4.437, 23.588], [10.0, 6.078, 19.142], [6.85, 2.324, 16.589], [3.16, 0.934, 23.774], [0.083, 2.678, 22.885], [9.93, 2.632, 18.956], [6.998, 9.688, 22.232], [8.514, 4.39, 21.868], [2.536, 6.164, 21.931], [8.303, 9.682, 23.954], [0.082, 6.184, 22.888], [0.081, 9.682, 22.896], [6.107, 7.938, 22.855], [0.794, 4.432, 24.661], [4.108, 4.427, 21.938], [4.107, 0.931, 21.984], [8.54, 9.505, 17.168], [8.842, 4.405, 19.787], [0.274, 2.468, 16.978], [5.105, 9.237, 18.221], [9.519, 7.937, 23.597], [8.976, 7.691, 19.739], [3.162, 4.438, 23.773], [0.452, 4.359, 20.573], [7.293, 0.682, 17.79], [2.592, 9.704, 21.948], [0.422, 0.301, 11.149], [0.665, 0.828, 20.275], [5.486, 0.395, 19.07], [5.049, 9.663, 21.419], [0.794, 0.937, 24.67], [8.94, 0.977, 19.838], [7.841, 4.246, 17.838], [4.119, 4.914, 13.291], [3.557, 0.732, 19.928], [1.833, 2.683, 23.821], [0.793, 7.931, 24.668], [7.07, 10.407, 20.231], [1.819, 9.639, 19.966], [1.632, 1.576, 15.834], [2.27, 6.267, 18.322], [2.57, 2.591, 21.925], [2.415, 9.196, 14.614], [9.079, 9.008, 11.526], [9.773, 4.997, 12.79], [1.693, 9.839, 12.518], [9.428, 9.66, 19.108], [3.255, 2.782, 14.527], [1.626, 5.91, 16.125], [9.275, 7.671, 14.493], [3.649, 9.357, 11.854], [5.74, 5.641, 14.795], [10.252, 9.065, 13.215], [5.224, 2.38, 17.987], [2.211, 9.284, 18.025], [10.118, 8.544, 16.285], [8.279, 7.22, 12.544], [1.405, 4.231, 14.258], [1.22, 9.973, 16.302], [3.383, 4.394, 16.31], [4.905, 5.816, 18.181], [6.98, 2.493, 12.901]]}, "structure_after_r2SCAN": {"cell_angstrom": [10.5, 10.5, 30.0], "elements": "O O Si O Si Si Si O O O O Si O O O O O O O Si O Si O Si O Si Si O O Si O Si O O O O O Si O O Si O Si Si O O Si O O O O Si Si O O O Si O Si O O O O O O O O Si O Si Si O O O O O Hf O O Hf Hf Hf O O Hf O O O O O Hf O O Hf Hf Hf Hf O O O O O Hf O Hf O O O Hf O O O O O O O Hf Hf Hf Hf Hf O Hf Hf O O O O O O Hf O O Hf O O O Hf O O Hf O O O O Tm O Tm O La La Tm O La O O O O O O Tm O O La", "tags": "10101110010010010110101010010010010000111011101000000100111001110110001011212111111121122221121212111121122121122222111111212111111121111221111111111111111111111111", "positions_angstrom": [[3.631, 1.218, 10.131], [4.858, 1.587, 7.798], [4.935, 6.775, 9.714], [4.294, 5.002, 6.877], [0.882, 5.145, 13.187], [3.638, 1.779, 11.643], [4.082, 8.416, 14.728], [9.667, 4.363, 6.281], [8.791, 8.791, 8.424], [4.954, 1.74, 12.585], [9.619, 6.216, 7.944], [8.195, 3.984, 6.902], [4.161, 5.76, 10.701], [8.882, 0.385, 5.33], [7.023, 5.058, 6.546], [9.762, 2.759, 10.525], [2.601, 3.229, 6.065], [3.257, 3.354, 11.492], [7.146, 2.831, 10.708], [2.325, 1.642, 6.166], [1.906, 5.479, 11.975], [7.65, 1.052, 6.176], [6.519, 9.462, 12.843], [9.894, 7.629, 8.681], [4.849, 7.624, 13.482], [5.708, 5.776, 7.134], [1.197, 8.036, 6.405], [10.591, 4.389, 16.753], [0.794, 8.129, 8.002], [0.125, 5.529, 6.851], [5.72, 7.787, 10.795], [8.999, 10.402, 8.43], [2.305, 1.253, 7.769], [8.949, 2.839, 15.771], [0.942, 1.291, 5.423], [7.701, 0.554, 7.728], [5.988, 5.991, 8.721], [3.509, 1.893, 8.676], [4.036, 7.302, 15.929], [8.472, 5.632, 15.514], [8.433, 5.534, 12.205], [0.524, 9.231, 5.552], [5.22, 8.592, 12.135], [6.639, 9.802, 14.496], [8.929, 0.924, 12.374], [8.339, 3.732, 8.499], [3.438, 4.909, 11.87], [3.242, 3.494, 8.685], [4.696, 9.592, 7.242], [5.389, 7.23, 6.472], [7.774, 2.646, 6.123], [4.857, 0.524, 6.54], [4.173, 8.086, 7.149], [8.449, 5.131, 10.651], [3.883, 7.493, 8.643], [3.593, 0.827, 5.557], [8.38, 3.599, 10.078], [7.034, 0.808, 14.93], [8.993, 4.409, 16.396], [1.544, 5.079, 7.511], [6.196, 0.616, 5.642], [2.519, 1.19, 12.676], [7.227, 4.813, 13.016], [10.042, 7.673, 10.281], [0.556, 6.672, 5.784], [8.866, 0.298, 9.975], [0.839, 6.495, 14.114], [10.387, 0.167, 5.91], [2.803, 8.039, 6.289], [2.924, 4.26, 7.28], [9.784, 1.217, 11.036], [10.269, 0.291, 7.52], [5.339, 2.446, 21.252], [8.925, 0.665, 21.703], [6.379, 4.216, 22.719], [5.127, 9.608, 15.096], [2.104, 5.962, 23.696], [5.312, 5.946, 21.3], [10.205, 0.466, 16.964], [1.694, 5.965, 19.994], [4.23, 7.412, 18.067], [4.198, 3.888, 18.034], [8.139, 7.728, 18.004], [8.746, 7.882, 21.649], [9.789, 0.714, 23.474], [7.928, 2.464, 20.126], [2.216, 2.768, 18.053], [6.377, 0.716, 22.727], [8.575, 2.463, 23.821], [3.434, 7.714, 23.658], [7.267, 5.968, 22.101], [6.047, 3.262, 15.253], [3.547, 7.738, 19.964], [2.104, 9.46, 23.7], [4.392, 7.692, 21.862], [7.267, 2.465, 22.102], [1.748, 2.527, 19.981], [8.573, 5.958, 23.816], [3.413, 4.083, 19.94], [7.731, 8.823, 15.207], [0.883, 7.823, 20.241], [7.944, 5.894, 20.184], [9.791, 4.214, 23.461], [10.277, 5.877, 19.042], [7.108, 2.185, 16.521], [3.43, 0.712, 23.647], [0.352, 2.456, 22.758], [10.207, 2.454, 18.864], [7.267, 9.466, 22.104], [8.78, 4.169, 21.749], [2.81, 5.95, 21.811], [8.572, 9.46, 23.827], [0.352, 5.961, 22.76], [0.351, 9.46, 22.769], [6.376, 7.716, 22.728], [1.064, 4.209, 24.534], [4.38, 4.201, 21.817], [4.376, 0.706, 21.866], [8.762, 9.316, 17.084], [9.127, 4.198, 19.674], [0.492, 2.3, 16.85], [5.366, 9.069, 18.101], [9.789, 7.714, 23.47], [9.243, 7.48, 19.617], [3.432, 4.216, 23.646], [0.736, 4.16, 20.479], [7.556, 0.522, 17.713], [2.859, 9.477, 21.83], [0.577, 0.273, 11.028], [0.943, 0.618, 20.134], [5.76, 0.221, 18.952], [5.314, 9.437, 21.313], [1.064, 0.714, 24.543], [9.212, 0.776, 19.692], [8.102, 4.048, 17.745], [4.178, 4.894, 13.327], [3.817, 0.503, 19.816], [2.103, 2.461, 23.694], [1.063, 7.708, 24.541], [7.325, 10.206, 20.123], [2.102, 9.436, 19.847], [1.854, 1.391, 15.743], [2.555, 6.055, 18.215], [2.84, 2.374, 21.804], [2.612, 9.013, 14.491], [9.056, 8.999, 11.553], [9.836, 4.897, 12.796], [1.808, 9.721, 12.369], [9.66, 9.449, 19.008], [3.424, 2.638, 14.425], [1.865, 5.761, 16.007], [9.484, 7.497, 14.423], [3.87, 9.346, 11.858], [5.903, 5.518, 14.806], [10.384, 8.97, 13.161], [5.461, 2.215, 17.886], [2.458, 9.047, 17.898], [10.333, 8.372, 16.211], [8.349, 7.121, 12.558], [1.484, 4.024, 14.195], [1.438, 9.796, 16.188], [3.622, 4.248, 16.186], [5.173, 5.648, 18.001], [7.144, 2.373, 12.88]]}, "notes_on_the_results": {"known_limit": "Where our DFT code holds a lanthanide's 4f shell in the core, it uses pslibrary's PAW files with an added f projector. That projector was set by agreement with VASP, so a repeat in VASP isn't wholly independent. "}, "run_times": ["melt and quench of 2 cells with the learned potential PET-MAD, 64 runs (164 atoms): 2,121 to 5,505 s each on 4 vCPUs (AMD EPYC, Intel Xeon).", "r²SCAN relaxation in our DFT code, 128 runs (164 atoms): 119 to 1,366 s each on 16 vCPUs (AMD EPYC, Intel Xeon).", "HSE06 single point in our DFT code, 4 runs (164 atoms): 464 to 1,400 s each on 16 vCPUs (AMD EPYC, Intel Xeon)."]}